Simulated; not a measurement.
{"material": "amorphous Si₁O₁.₇₁N₀.₁₉ on GaN", "family": "amorphous insulators on GaN and silicon carbide", "design": {"channel": "GaN", "host": "Si", "guest": "Si", "share": 0.1, "nitrogen": 0.1}, "what": "one periodic stack of amorphous Si₁O₁.₇₁N₀.₁₉ and GaN(0001), with two interfaces", "formula": "Ga120H18N130O80Si43", "method": "Quenched from the melt with the learned potential PET-MAD, and partly relaxed in r²SCAN with the channel's inner planes held. The barriers use this stack's line-up, HSE06 edges for the channel, and dielectric-dependent PBE0 edges for the vibrating glass. The channel is two mirrored halves, whose backs are capped with hydrogen and face each other across a gap.", "check_against_measurements": {"summary": "Barriers for holes were compared with 18 photoemission values from three groups, mostly of simple oxides on GaN. A change of insulator within one group's values was 0.63 eV off, against 1.03 eV for predicting no change, but among the metal oxides alone it was hardly better than predicting no change. Barriers for electrons failed the same check (1.6 eV off, no better than no change), and oxynitrides, the interface's own dipole and the other properties are unchecked.", "properties": {"barrier for holes": {"bar": "missed, with an error in a change of 0.63 eV, where 0.5 was allowed and predicting no change gives 1.03", "least_change_taken_as_resolved": "0.65 eV"}}, "failed": {"barrier for electrons": "an error in a change of 1.63 eV, against a bar of 0.50 and 1.60 for predicting no change"}}, "known_limit": "Against 12 measured cases on GaN and SiC, ten of this method's conduction edges were within about 0.8 eV, as often high as low. MgO's was about 3 eV too low, and that of an oxide of Al and Ti 1.5 eV too high. So a change in the barrier for electrons between insulators was no better than predicting none.", "caveats": ["By our own rule, a cell is partly crystallised if its cations' strongest Bragg peak is over half a perfect crystal's. Glassy ones have 0.15 to 0.4 of it, and some lie between.", "The hybrid's gaps of these glasses can miss those of real films by about 2 eV either way. Silica's is 9.9 eV against a measured 8.9 (Afanas'ev and Stesmans, 2000), and MgO's barriers on GaN are 2.3 eV for holes and 0.1 for electrons, against a measured 1.2 and 2.8 (Supardan and colleagues, 2019)."], "against_photoemission": "This very pair wasn't compared. In the check's SiO₂ on GaN, the barrier for holes is within 0.1 eV of the median of 2 series of measurements (whose values span 1.2 eV). Nitrogen moves the valence edge, and this design may miss by another amount.", "quench_ps": 13.8, "partly_crystallised": false, "strongest_bragg_peak_of_the_cations": 0.179, "barriers_ev": {"electrons": 3.283, "holes": 2.109}, "r2scan_gap_at_one_k_point_ev": 1.617, "largest_force_left_ev_angstrom": 0.132, "structure_from_learned_potential": {"lattice_angstrom": [[9.567, 5.524, 0.0], [-9.567, 5.524, 0.0], [0.0, 0.0, 47.124]], "sites_fractional": [["Ga", 0.9961, 0.4999, 0.5977], ["Ga", 0.1691, 0.8347, 0.596], ["Ga", 0.0065, 0.0023, 0.5958], ["Ga", 0.172, 0.3351, 0.5931], ["Ga", 0.3272, 0.6622, 0.5937], ["Ga", 0.3329, 0.1635, 0.5941], ["Ga", 0.4979, 0.5024, 0.5962], ["Ga", 0.6632, 0.8321, 0.595], ["Ga", 0.4919, 0.9904, 0.5946], ["Ga", 0.6716, 0.3367, 0.5914], ["Ga", 0.8369, 0.6797, 0.5967], ["Ga", 0.8414, 0.1682, 0.5957], ["N", 0.1593, 0.6633, 0.5818], ["N", 0.3313, 0.9985, 0.5796], ["N", 0.1695, 0.169, 0.5808], ["N", 0.3346, 0.4981, 0.5797], ["N", 0.4949, 0.828, 0.5805], ["N", 0.5033, 0.3358, 0.5828], ["N", 0.6647, 0.6662, 0.5822], ["N", 0.8351, 0.0014, 0.5825], ["N", 0.6699, 0.1653, 0.5847], ["N", 0.8335, 0.5081, 0.5824], ["N", 0.0039, 0.8374, 0.5812], ["N", 0.0026, 0.3354, 0.5827], ["Ga", 0.1655, 0.6666, 0.5406], ["Ga", 0.3319, 0.9989, 0.5396], ["Ga", 0.1667, 0.1663, 0.5399], ["Ga", 0.3339, 0.5, 0.5394], ["Ga", 0.4991, 0.8321, 0.5399], ["Ga", 0.4993, 0.3341, 0.5403], ["Ga", 0.6664, 0.6664, 0.5408], ["Ga", 0.8339, 0.9998, 0.5406], ["Ga", 0.6667, 0.1652, 0.5403], ["Ga", 0.8351, 0.5033, 0.5404], ["Ga", 0.0011, 0.834, 0.5405], ["Ga", 0.0007, 0.3344, 0.5405], ["N", 0.0, 0.5, 0.5267], ["N", 0.1667, 0.8333, 0.5267], ["N", 0.0, 0.0, 0.5267], ["N", 0.1667, 0.3333, 0.5267], ["N", 0.3333, 0.6667, 0.5267], ["N", 0.3333, 0.1667, 0.5267], ["N", 0.5, 0.5, 0.5267], ["N", 0.6667, 0.8333, 0.5267], ["N", 0.5, 0.0, 0.5267], ["N", 0.6667, 0.3333, 0.5267], ["N", 0.8333, 0.6667, 0.5267], ["N", 0.8333, 0.1667, 0.5267], ["Ga", 0.0, 0.5, 0.4852], ["Ga", 0.1667, 0.8333, 0.4852], ["Ga", 0.0, 0.0, 0.4852], ["Ga", 0.1667, 0.3333, 0.4852], ["Ga", 0.3333, 0.6667, 0.4852], ["Ga", 0.3333, 0.1667, 0.4852], ["Ga", 0.5, 0.5, 0.4852], ["Ga", 0.6667, 0.8333, 0.4852], ["Ga", 0.5, 0.0, 0.4852], ["Ga", 0.6667, 0.3333, 0.4852], ["Ga", 0.8333, 0.6667, 0.4852], ["Ga", 0.8333, 0.1667, 0.4852], ["N", 0.1667, 0.6667, 0.4716], ["N", 0.3333, 1.0, 0.4716], ["N", 0.1667, 0.1667, 0.4716], ["N", 0.3333, 0.5, 0.4716], ["N", 0.5, 0.8333, 0.4716], ["N", 0.5, 0.3333, 0.4716], ["N", 0.6667, 0.6667, 0.4716], ["N", 0.8333, 1.0, 0.4716], ["N", 0.6667, 0.1667, 0.4716], ["N", 0.8333, 0.5, 0.4716], ["N", 0.0, 0.8333, 0.4716], ["N", 1.0, 0.3333, 0.4716], ["Ga", 0.1667, 0.6667, 0.4301], ["Ga", 0.3333, 1.0, 0.4301], ["Ga", 0.1667, 0.1667, 0.4301], ["Ga", 0.3333, 0.5, 0.4301], ["Ga", 0.5, 0.8333, 0.4301], ["Ga", 0.5, 0.3333, 0.4301], ["Ga", 0.6667, 0.6667, 0.4301], ["Ga", 0.8333, 1.0, 0.4301], ["Ga", 0.6667, 0.1667, 0.4301], ["Ga", 0.8333, 0.5, 0.4301], ["Ga", 0.0, 0.8333, 0.4301], ["Ga", 1.0, 0.3333, 0.4301], ["N", 0.0, 0.5, 0.4165], ["N", 0.1667, 0.8333, 0.4165], ["N", 0.0, 0.0, 0.4165], ["N", 0.1667, 0.3333, 0.4165], ["N", 0.3333, 0.6667, 0.4165], ["N", 0.3333, 0.1667, 0.4165], ["N", 0.5, 0.5, 0.4165], ["N", 0.6667, 0.8333, 0.4165], ["N", 0.5, 0.0, 0.4165], ["N", 0.6667, 0.3333, 0.4165], ["N", 0.8333, 0.6667, 0.4165], ["N", 0.8333, 0.1667, 0.4165], ["Ga", 0.0, 0.5, 0.3749], ["Ga", 0.1667, 0.8333, 0.3749], ["Ga", 0.0, 0.0, 0.3749], ["Ga", 0.1667, 0.3333, 0.3749], ["Ga", 0.3333, 0.6667, 0.3749], ["Ga", 0.3333, 0.1667, 0.3749], ["Ga", 0.5, 0.5, 0.3749], ["Ga", 0.6667, 0.8333, 0.3749], ["Ga", 0.5, 0.0, 0.3749], ["Ga", 0.6667, 0.3333, 0.3749], ["Ga", 0.8333, 0.6667, 0.3749], ["Ga", 0.8333, 0.1667, 0.3749], ["N", 0.1667, 0.6667, 0.3614], ["N", 0.3333, 1.0, 0.3614], ["N", 0.1667, 0.1667, 0.3614], ["N", 0.3333, 0.5, 0.3614], ["N", 0.5, 0.8333, 0.3614], ["N", 0.5, 0.3333, 0.3614], ["N", 0.6667, 0.6667, 0.3614], ["N", 0.8333, 1.0, 0.3614], ["N", 0.6667, 0.1667, 0.3614], ["N", 0.8333, 0.5, 0.3614], ["N", 0.0, 0.8333, 0.3614], ["N", 1.0, 0.3333, 0.3614], ["H", 0.3333, 1.0, 0.3397], ["H", 0.1667, 0.1667, 0.3397], ["H", 0.3333, 0.5, 0.3397], ["H", 0.5, 0.8333, 0.3397], ["H", 0.6667, 0.6667, 0.3397], ["H", 0.6667, 0.1667, 0.3397], ["H", 0.8333, 0.5, 0.3397], ["H", 0.0, 0.8333, 0.3397], ["H", 1.0, 0.3333, 0.3397], ["Ga", 0.0035, 0.4994, 0.0074], ["Ga", 0.1636, 0.8328, 0.9993], ["Ga", 0.0034, 0.0011, 0.0002], ["Ga", 0.1751, 0.3411, 0.0005], ["Ga", 0.3372, 0.6705, 0.0005], ["Ga", 0.3366, 0.1858, 0.9936], ["Ga", 0.5189, 0.5321, 0.999], ["Ga", 0.6647, 0.8231, 0.9995], ["Ga", 0.5023, 0.0162, 0.0019], ["Ga", 0.6605, 0.3269, 0.9987], ["Ga", 0.8301, 0.6548, 0.9997], ["Ga", 0.8376, 0.1698, 0.9996], ["N", 0.1687, 0.6692, 0.0141], ["N", 0.3288, 0.0082, 0.0107], ["N", 0.1698, 0.1703, 0.013], ["N", 0.3408, 0.5068, 0.0147], ["N", 0.5021, 0.8454, 0.0128], ["N", 0.5042, 0.3472, 0.0104], ["N", 0.6852, 0.672, 0.018], ["N", 0.8316, 0.9986, 0.0118], ["N", 0.6737, 0.1719, 0.0148], ["N", 0.8323, 0.4903, 0.0143], ["N", 0.9968, 0.8281, 0.0127], ["N", 0.0047, 0.3333, 0.0143], ["Ga", 0.169, 0.6688, 0.0559], ["Ga", 0.332, 0.0019, 0.0539], ["Ga", 0.1682, 0.1672, 0.0543], ["Ga", 0.335, 0.5008, 0.0552], ["Ga", 0.5011, 0.8351, 0.0546], ["Ga", 0.4999, 0.3356, 0.0533], ["Ga", 0.6681, 0.6666, 0.0569], ["Ga", 0.8325, 0.9987, 0.0541], ["Ga", 0.6682, 0.1679, 0.0557], ["Ga", 0.8311, 0.499, 0.0559], ["Ga", 0.9981, 0.8318, 0.0544], ["Ga", 0.0007, 0.3315, 0.056], ["N", 0.0, 0.5, 0.0687], ["N", 0.1667, 0.8333, 0.0687], ["N", 0.0, 0.0, 0.0687], ["N", 0.1667, 0.3333, 0.0687], ["N", 0.3333, 0.6667, 0.0687], ["N", 0.3333, 0.1667, 0.0687], ["N", 0.5, 0.5, 0.0687], ["N", 0.6667, 0.8333, 0.0687], ["N", 0.5, 0.0, 0.0687], ["N", 0.6667, 0.3333, 0.0687], ["N", 0.8333, 0.6667, 0.0687], ["N", 0.8333, 0.1667, 0.0687], ["Ga", 0.0, 0.5, 0.1102], ["Ga", 0.1667, 0.8333, 0.1102], ["Ga", 0.0, 0.0, 0.1102], ["Ga", 0.1667, 0.3333, 0.1102], ["Ga", 0.3333, 0.6667, 0.1102], ["Ga", 0.3333, 0.1667, 0.1102], ["Ga", 0.5, 0.5, 0.1102], ["Ga", 0.6667, 0.8333, 0.1102], ["Ga", 0.5, 0.0, 0.1102], ["Ga", 0.6667, 0.3333, 0.1102], ["Ga", 0.8333, 0.6667, 0.1102], ["Ga", 0.8333, 0.1667, 0.1102], ["N", 0.1667, 0.6667, 0.1238], ["N", 0.3333, 1.0, 0.1238], ["N", 0.1667, 0.1667, 0.1238], ["N", 0.3333, 0.5, 0.1238], ["N", 0.5, 0.8333, 0.1238], ["N", 0.5, 0.3333, 0.1238], ["N", 0.6667, 0.6667, 0.1238], ["N", 0.8333, 1.0, 0.1238], ["N", 0.6667, 0.1667, 0.1238], ["N", 0.8333, 0.5, 0.1238], ["N", 0.0, 0.8333, 0.1238], ["N", 1.0, 0.3333, 0.1238], ["Ga", 0.1667, 0.6667, 0.1653], ["Ga", 0.3333, 1.0, 0.1653], ["Ga", 0.1667, 0.1667, 0.1653], ["Ga", 0.3333, 0.5, 0.1653], ["Ga", 0.5, 0.8333, 0.1653], ["Ga", 0.5, 0.3333, 0.1653], ["Ga", 0.6667, 0.6667, 0.1653], ["Ga", 0.8333, 1.0, 0.1653], ["Ga", 0.6667, 0.1667, 0.1653], ["Ga", 0.8333, 0.5, 0.1653], ["Ga", 0.0, 0.8333, 0.1653], ["Ga", 1.0, 0.3333, 0.1653], ["N", 0.0, 0.5, 0.1789], ["N", 0.1667, 0.8333, 0.1789], ["N", 0.0, 0.0, 0.1789], ["N", 0.1667, 0.3333, 0.1789], ["N", 0.3333, 0.6667, 0.1789], ["N", 0.3333, 0.1667, 0.1789], ["N", 0.5, 0.5, 0.1789], ["N", 0.6667, 0.8333, 0.1789], ["N", 0.5, 0.0, 0.1789], ["N", 0.6667, 0.3333, 0.1789], ["N", 0.8333, 0.6667, 0.1789], ["N", 0.8333, 0.1667, 0.1789], ["Ga", 0.0, 0.5, 0.2205], ["Ga", 0.1667, 0.8333, 0.2205], ["Ga", 0.0, 0.0, 0.2205], ["Ga", 0.1667, 0.3333, 0.2205], ["Ga", 0.3333, 0.6667, 0.2205], ["Ga", 0.3333, 0.1667, 0.2205], ["Ga", 0.5, 0.5, 0.2205], ["Ga", 0.6667, 0.8333, 0.2205], ["Ga", 0.5, 0.0, 0.2205], ["Ga", 0.6667, 0.3333, 0.2205], ["Ga", 0.8333, 0.6667, 0.2205], ["Ga", 0.8333, 0.1667, 0.2205], ["N", 0.1667, 0.6667, 0.234], ["N", 0.3333, 1.0, 0.234], ["N", 0.1667, 0.1667, 0.234], ["N", 0.3333, 0.5, 0.234], ["N", 0.5, 0.8333, 0.234], ["N", 0.5, 0.3333, 0.234], ["N", 0.6667, 0.6667, 0.234], ["N", 0.8333, 1.0, 0.234], ["N", 0.6667, 0.1667, 0.234], ["N", 0.8333, 0.5, 0.234], ["N", 0.0, 0.8333, 0.234], ["N", 1.0, 0.3333, 0.234], ["H", 0.3333, 1.0, 0.2557], ["H", 0.1667, 0.1667, 0.2557], ["H", 0.3333, 0.5, 0.2557], ["H", 0.5, 0.8333, 0.2557], ["H", 0.6667, 0.6667, 0.2557], ["H", 0.6667, 0.1667, 0.2557], ["H", 0.8333, 0.5, 0.2557], ["H", 0.0, 0.8333, 0.2557], ["H", 1.0, 0.3333, 0.2557], ["O", 0.7554, 0.9634, 0.8671], ["O", 0.1841, 0.3716, 0.9626], ["O", 0.9076, 0.186, 0.7751], ["O", 0.2013, 0.6948, 0.9176], ["N", 0.3037, 0.9781, 0.6782], ["O", 0.0181, 0.831, 0.6769], ["O", 0.0044, 0.1488, 0.857], ["Si", 0.9275, 0.8675, 0.6543], ["Si", 0.4718, 0.7234, 0.8896], ["O", 0.5384, 0.1157, 0.7092], ["Si", 0.4628, 0.6607, 0.9475], ["O", 0.8454, 0.214, 0.9617], ["Si", 0.9134, 0.9356, 0.9376], ["O", 0.237, 0.368, 0.8557], ["O", 0.3638, 0.5589, 0.7692], ["O", 0.1856, 0.3199, 0.6361], ["Si", 0.2114, 0.019, 0.8041], ["O", 0.4082, 0.3424, 0.7654], ["O", 0.2107, 0.1329, 0.8268], ["Si", 0.2129, 0.4244, 0.8854], ["Si", 0.1431, 0.227, 0.8375], ["Si", 0.7751, 0.6494, 0.7879], ["Si", 0.0513, 0.1723, 0.6508], ["Si", 0.8395, 0.2113, 0.7466], ["O", 0.8234, 0.9057, 0.6717], ["O", 0.6139, 0.5934, 0.779], ["O", 0.7344, 0.3985, 0.8605], ["Si", 0.0386, 0.168, 0.7184], ["O", 0.0964, 0.4551, 0.7713], ["O", 0.818, 0.7282, 0.8187], ["O", 0.9211, 0.2071, 0.6421], ["O", 0.0462, 0.4346, 0.6771], ["O", 0.1778, 0.7, 0.682], ["O", 0.5272, 0.7964, 0.7315], ["Si", 0.4727, 0.5087, 0.7602], ["Si", 0.9009, 0.0717, 0.8835], ["Si", 0.5382, 0.5217, 0.9016], ["Si", 0.6253, 0.9818, 0.8572], ["Si", 0.3482, 0.8936, 0.7676], ["O", 0.5682, 0.6555, 0.8815], ["O", 0.628, 0.0757, 0.9279], ["O", 0.1194, 0.7817, 0.962], ["O", 0.5606, 0.1781, 0.6563], ["N", 0.5259, 0.9675, 0.7715], ["O", 0.0857, 0.8597, 0.8125], ["Si", 0.237, 0.5805, 0.7582], ["Si", 0.3687, 0.0396, 0.7114], ["N", 0.7017, 0.5461, 0.9045], ["Si", 0.6262, 0.9277, 0.7518], ["N", 0.9749, 0.0017, 0.9047], ["N", 0.9161, 0.5528, 0.911], ["O", 0.3349, 0.1431, 0.6319], ["O", 0.8955, 0.4231, 0.6315], ["Si", 0.8165, 0.6086, 0.9326], ["Si", 0.0117, 0.327, 0.7926], ["Si", 0.8416, 0.8644, 0.7457], ["O", 0.7404, 0.8951, 0.7664], ["O", 0.871, 0.1677, 0.9054], ["N", 0.5855, 0.6857, 0.971], ["O", 0.5636, 0.7285, 0.6809], ["O", 0.4845, 0.1922, 0.9119], ["N", 0.4365, 0.5064, 0.9308], ["O", 0.3178, 0.5906, 0.8845], ["O", 0.1403, 0.8035, 0.6338], ["Si", 0.529, 0.0505, 0.8023], ["O", 0.0214, 0.9056, 0.86], ["Si", 0.5806, 0.703, 0.7138], ["O", 0.6454, 0.9997, 0.676], ["O", 0.3297, 0.6608, 0.9621], ["O", 0.244, 0.1156, 0.884], ["Si", 0.3146, 0.4911, 0.6455], ["O", 0.4559, 0.5008, 0.6341], ["Si", 0.3998, 0.0614, 0.6482], ["O", 0.5365, 0.1691, 0.9691], ["Si", 0.5046, 0.1042, 0.9369], ["Si", 0.8139, 0.5345, 0.8806], ["Si", 0.6343, 0.1373, 0.6816], ["O", 0.2597, 0.726, 0.7714], ["O", 0.2626, 0.5834, 0.6285], ["O", 0.3645, 0.9526, 0.9395], ["O", 0.3362, 0.1565, 0.7239], ["O", 0.5782, 0.9694, 0.8244], ["O", 0.2012, 0.3192, 0.9104], ["Si", 0.0665, 0.561, 0.9068], ["Si", 0.2858, 0.3507, 0.9413], ["O", 0.1928, 0.0783, 0.7734], ["Si", 0.6669, 0.874, 0.6642], ["O", 0.3264, 0.2419, 0.9558], ["O", 0.9592, 0.2575, 0.7226], ["O", 0.0687, 0.4393, 0.8898], ["O", 0.7877, 0.2746, 0.6814], ["Si", 0.6324, 0.2453, 0.8476], ["O", 0.0269, 0.0101, 0.9619], ["N", 0.023, 0.0237, 0.6353], ["O", 0.6366, 0.8597, 0.6312], ["O", 0.7902, 0.5104, 0.7903], ["O", 0.9109, 0.3713, 0.8095], ["O", 0.5053, 0.7747, 0.9219], ["O", 0.3073, 0.9198, 0.736], ["O", 0.7802, 0.5467, 0.9643], ["O", 0.7449, 0.7654, 0.7203], ["Si", 0.7759, 0.3577, 0.7918], ["O", 0.4229, 0.9497, 0.6301], ["O", 0.6698, 0.1416, 0.865], ["O", 0.5023, 0.5451, 0.7263], ["O", 0.7215, 0.0667, 0.7331], ["O", 0.1793, 0.2548, 0.7368], ["O", 0.488, 0.8539, 0.8715], ["O", 0.9247, 0.6487, 0.8576], ["Si", 0.4101, 0.2163, 0.8847], ["O", 0.7797, 0.3107, 0.7585], ["Si", 0.9621, 0.7834, 0.8367], ["Si", 0.0974, 0.9747, 0.8897], ["Si", 0.2801, 0.2043, 0.7507], ["O", 0.3017, 0.5231, 0.6785], ["O", 0.4505, 0.3774, 0.884], ["N", 0.3516, 0.9946, 0.7975], ["Si", 0.1575, 0.8226, 0.6677], ["Si", 0.9117, 0.3417, 0.6583], ["O", 0.8681, 0.772, 0.9361], ["O", 0.1354, 0.8791, 0.9091], ["O", 0.0723, 0.1746, 0.6846], ["O", 0.7828, 0.9639, 0.9428], ["O", 0.8395, 0.7377, 0.633], ["O", 0.9618, 0.0089, 0.7313], ["O", 0.8812, 0.7657, 0.7648], ["Si", 0.186, 0.5628, 0.6906], ["Si", 0.2073, 0.8323, 0.9335], ["N", 0.6343, 0.2287, 0.8107], ["Si", 0.7848, 0.1102, 0.9352], ["O", 0.1122, 0.2889, 0.8094], ["O", 0.4705, 0.1914, 0.8553], ["O", 0.2119, 0.5713, 0.7244]]}, "structure_after_r2scan": {"lattice_angstrom": [[9.567, 5.524, 0.0], [-9.567, 5.524, 0.0], [0.0, 0.0, 47.124]], "sites_fractional": [["Ga", 0.9921, 0.4946, 0.5979], ["Ga", 0.1662, 0.8294, 0.5965], ["Ga", 0.0031, 0.9973, 0.596], ["Ga", 0.1683, 0.3312, 0.5934], ["Ga", 0.324, 0.658, 0.5945], ["Ga", 0.3302, 0.1594, 0.5947], ["Ga", 0.4944, 0.4984, 0.5969], ["Ga", 0.6601, 0.8285, 0.5947], ["Ga", 0.4878, 0.9859, 0.5945], ["Ga", 0.6709, 0.3338, 0.5927], ["Ga", 0.8336, 0.6751, 0.5965], ["Ga", 0.8376, 0.1637, 0.5961], ["N", 0.1571, 0.6591, 0.582], ["N", 0.3276, 0.9948, 0.5796], ["N", 0.1667, 0.1655, 0.5812], ["N", 0.3317, 0.4945, 0.5799], ["N", 0.4917, 0.8241, 0.5805], ["N", 0.5014, 0.3321, 0.5835], ["N", 0.6612, 0.662, 0.5822], ["N", 0.8322, 0.9976, 0.5825], ["N", 0.6661, 0.1612, 0.5847], ["N", 0.832, 0.5048, 0.5824], ["N", 0.0016, 0.8336, 0.5814], ["N", 0.9993, 0.3313, 0.5828], ["Ga", 0.1653, 0.6662, 0.5409], ["Ga", 0.3314, 0.9985, 0.5397], ["Ga", 0.1664, 0.166, 0.5402], ["Ga", 0.3337, 0.4998, 0.5396], ["Ga", 0.4985, 0.8315, 0.54], ["Ga", 0.4993, 0.3338, 0.5408], ["Ga", 0.6658, 0.6656, 0.5408], ["Ga", 0.8336, 0.9994, 0.5407], ["Ga", 0.6663, 0.1648, 0.5406], ["Ga", 0.8347, 0.5028, 0.5405], ["Ga", 0.001, 0.8337, 0.5406], ["Ga", 0.0005, 0.334, 0.5406], ["N", 0.0, 0.5, 0.5267], ["N", 0.1667, 0.8333, 0.5267], ["N", 0.0, 0.0, 0.5267], ["N", 0.1667, 0.3333, 0.5267], ["N", 0.3333, 0.6667, 0.5267], ["N", 0.3333, 0.1667, 0.5267], ["N", 0.5, 0.5, 0.5267], ["N", 0.6667, 0.8333, 0.5267], ["N", 0.5, 0.0, 0.5267], ["N", 0.6667, 0.3333, 0.5267], ["N", 0.8333, 0.6667, 0.5267], ["N", 0.8333, 0.1667, 0.5267], ["Ga", 0.0, 0.5, 0.4852], ["Ga", 0.1667, 0.8333, 0.4852], ["Ga", 0.0, 0.0, 0.4852], ["Ga", 0.1667, 0.3333, 0.4852], ["Ga", 0.3333, 0.6667, 0.4852], ["Ga", 0.3333, 0.1667, 0.4852], ["Ga", 0.5, 0.5, 0.4852], ["Ga", 0.6667, 0.8333, 0.4852], ["Ga", 0.5, 0.0, 0.4852], ["Ga", 0.6667, 0.3333, 0.4852], ["Ga", 0.8333, 0.6667, 0.4852], ["Ga", 0.8333, 0.1667, 0.4852], ["N", 0.1667, 0.6667, 0.4716], ["N", 0.3333, 1.0, 0.4716], ["N", 0.1667, 0.1667, 0.4716], ["N", 0.3333, 0.5, 0.4716], ["N", 0.5, 0.8333, 0.4716], ["N", 0.5, 0.3333, 0.4716], ["N", 0.6667, 0.6667, 0.4716], ["N", 0.8333, 1.0, 0.4716], ["N", 0.6667, 0.1667, 0.4716], ["N", 0.8333, 0.5, 0.4716], ["N", 0.0, 0.8333, 0.4716], ["N", 1.0, 0.3333, 0.4716], ["Ga", 0.1667, 0.6667, 0.4301], ["Ga", 0.3333, 1.0, 0.4301], ["Ga", 0.1667, 0.1667, 0.4301], ["Ga", 0.3333, 0.5, 0.4301], ["Ga", 0.5, 0.8333, 0.4301], ["Ga", 0.5, 0.3333, 0.4301], ["Ga", 0.6667, 0.6667, 0.4301], ["Ga", 0.8333, 1.0, 0.4301], ["Ga", 0.6667, 0.1667, 0.4301], ["Ga", 0.8333, 0.5, 0.4301], ["Ga", 0.0, 0.8333, 0.4301], ["Ga", 1.0, 0.3333, 0.4301], ["N", 0.0, 0.5, 0.4165], ["N", 0.1667, 0.8333, 0.4165], ["N", 0.0, 0.0, 0.4165], ["N", 0.1667, 0.3333, 0.4165], ["N", 0.3333, 0.6667, 0.4165], ["N", 0.3333, 0.1667, 0.4165], ["N", 0.5, 0.5, 0.4165], ["N", 0.6667, 0.8333, 0.4165], ["N", 0.5, 0.0, 0.4165], ["N", 0.6667, 0.3333, 0.4165], ["N", 0.8333, 0.6667, 0.4165], ["N", 0.8333, 0.1667, 0.4165], ["Ga", 0.0, 0.5, 0.3749], ["Ga", 0.1667, 0.8333, 0.3749], ["Ga", 0.0, 0.0, 0.3749], ["Ga", 0.1667, 0.3333, 0.3749], ["Ga", 0.3333, 0.6667, 0.3749], ["Ga", 0.3333, 0.1667, 0.3749], ["Ga", 0.5, 0.5, 0.3749], ["Ga", 0.6667, 0.8333, 0.3749], ["Ga", 0.5, 0.0, 0.3749], ["Ga", 0.6667, 0.3333, 0.3749], ["Ga", 0.8333, 0.6667, 0.3749], ["Ga", 0.8333, 0.1667, 0.3749], ["N", 0.1667, 0.6667, 0.3614], ["N", 0.3333, 1.0, 0.3614], ["N", 0.1667, 0.1667, 0.3614], ["N", 0.3333, 0.5, 0.3614], ["N", 0.5, 0.8333, 0.3614], ["N", 0.5, 0.3333, 0.3614], ["N", 0.6667, 0.6667, 0.3614], ["N", 0.8333, 1.0, 0.3614], ["N", 0.6667, 0.1667, 0.3614], ["N", 0.8333, 0.5, 0.3614], ["N", 0.0, 0.8333, 0.3614], ["N", 1.0, 0.3333, 0.3614], ["H", 0.3333, 1.0, 0.3397], ["H", 0.1667, 0.1667, 0.3397], ["H", 0.3333, 0.5, 0.3397], ["H", 0.5, 0.8333, 0.3397], ["H", 0.6667, 0.6667, 0.3397], ["H", 0.6667, 0.1667, 0.3397], ["H", 0.8333, 0.5, 0.3397], ["H", 0.0, 0.8333, 0.3397], ["H", 1.0, 0.3333, 0.3397], ["Ga", 0.0062, 0.5024, 0.0067], ["Ga", 0.1685, 0.835, 0.0003], ["Ga", 0.0008, 0.0001, 0.9995], ["Ga", 0.1714, 0.3379, 0.001], ["Ga", 0.338, 0.6675, 0.9998], ["Ga", 0.3318, 0.1755, 0.9947], ["Ga", 0.514, 0.5221, 0.9992], ["Ga", 0.658, 0.816, 0.9978], ["Ga", 0.4984, 0.0106, 0.0003], ["Ga", 0.6697, 0.3446, 0.9959], ["Ga", 0.8387, 0.6717, 0.0049], ["Ga", 0.8307, 0.1647, 0.9989], ["N", 0.1721, 0.6692, 0.0144], ["N", 0.3286, 0.0073, 0.013], ["N", 0.1654, 0.1672, 0.0131], ["N", 0.3377, 0.5031, 0.0149], ["N", 0.502, 0.8423, 0.0125], ["N", 0.5025, 0.3418, 0.0101], ["N", 0.6802, 0.6705, 0.0182], ["N", 0.8278, 0.9945, 0.0116], ["N", 0.6701, 0.1782, 0.0123], ["N", 0.8382, 0.5028, 0.0133], ["N", 0.0047, 0.8356, 0.0145], ["N", 0.9989, 0.3316, 0.0136], ["Ga", 0.1697, 0.6688, 0.0559], ["Ga", 0.3326, 0.0021, 0.0543], ["Ga", 0.1674, 0.1663, 0.0543], ["Ga", 0.3344, 0.5005, 0.0552], ["Ga", 0.501, 0.8351, 0.0542], ["Ga", 0.4996, 0.3343, 0.0529], ["Ga", 0.667, 0.667, 0.0574], ["Ga", 0.8318, 0.9978, 0.0537], ["Ga", 0.6672, 0.1688, 0.0541], ["Ga", 0.8317, 0.4992, 0.0559], ["Ga", 0.0011, 0.8346, 0.0557], ["Ga", 0.9999, 0.331, 0.0556], ["N", 0.0, 0.5, 0.0687], ["N", 0.1667, 0.8333, 0.0687], ["N", 0.0, 0.0, 0.0687], ["N", 0.1667, 0.3333, 0.0687], ["N", 0.3333, 0.6667, 0.0687], ["N", 0.3333, 0.1667, 0.0687], ["N", 0.5, 0.5, 0.0687], ["N", 0.6667, 0.8333, 0.0687], ["N", 0.5, 0.0, 0.0687], ["N", 0.6667, 0.3333, 0.0687], ["N", 0.8333, 0.6667, 0.0687], ["N", 0.8333, 0.1667, 0.0687], ["Ga", 0.0, 0.5, 0.1102], ["Ga", 0.1667, 0.8333, 0.1102], ["Ga", 0.0, 0.0, 0.1102], ["Ga", 0.1667, 0.3333, 0.1102], ["Ga", 0.3333, 0.6667, 0.1102], ["Ga", 0.3333, 0.1667, 0.1102], ["Ga", 0.5, 0.5, 0.1102], ["Ga", 0.6667, 0.8333, 0.1102], ["Ga", 0.5, 0.0, 0.1102], ["Ga", 0.6667, 0.3333, 0.1102], ["Ga", 0.8333, 0.6667, 0.1102], ["Ga", 0.8333, 0.1667, 0.1102], ["N", 0.1667, 0.6667, 0.1238], ["N", 0.3333, 1.0, 0.1238], ["N", 0.1667, 0.1667, 0.1238], ["N", 0.3333, 0.5, 0.1238], ["N", 0.5, 0.8333, 0.1238], ["N", 0.5, 0.3333, 0.1238], ["N", 0.6667, 0.6667, 0.1238], ["N", 0.8333, 1.0, 0.1238], ["N", 0.6667, 0.1667, 0.1238], ["N", 0.8333, 0.5, 0.1238], ["N", 0.0, 0.8333, 0.1238], ["N", 1.0, 0.3333, 0.1238], ["Ga", 0.1667, 0.6667, 0.1653], ["Ga", 0.3333, 1.0, 0.1653], ["Ga", 0.1667, 0.1667, 0.1653], ["Ga", 0.3333, 0.5, 0.1653], ["Ga", 0.5, 0.8333, 0.1653], ["Ga", 0.5, 0.3333, 0.1653], ["Ga", 0.6667, 0.6667, 0.1653], ["Ga", 0.8333, 1.0, 0.1653], ["Ga", 0.6667, 0.1667, 0.1653], ["Ga", 0.8333, 0.5, 0.1653], ["Ga", 0.0, 0.8333, 0.1653], ["Ga", 1.0, 0.3333, 0.1653], ["N", 0.0, 0.5, 0.1789], ["N", 0.1667, 0.8333, 0.1789], ["N", 0.0, 0.0, 0.1789], ["N", 0.1667, 0.3333, 0.1789], ["N", 0.3333, 0.6667, 0.1789], ["N", 0.3333, 0.1667, 0.1789], ["N", 0.5, 0.5, 0.1789], ["N", 0.6667, 0.8333, 0.1789], ["N", 0.5, 0.0, 0.1789], ["N", 0.6667, 0.3333, 0.1789], ["N", 0.8333, 0.6667, 0.1789], ["N", 0.8333, 0.1667, 0.1789], ["Ga", 0.0, 0.5, 0.2205], ["Ga", 0.1667, 0.8333, 0.2205], ["Ga", 0.0, 0.0, 0.2205], ["Ga", 0.1667, 0.3333, 0.2205], ["Ga", 0.3333, 0.6667, 0.2205], ["Ga", 0.3333, 0.1667, 0.2205], ["Ga", 0.5, 0.5, 0.2205], ["Ga", 0.6667, 0.8333, 0.2205], ["Ga", 0.5, 0.0, 0.2205], ["Ga", 0.6667, 0.3333, 0.2205], ["Ga", 0.8333, 0.6667, 0.2205], ["Ga", 0.8333, 0.1667, 0.2205], ["N", 0.1667, 0.6667, 0.234], ["N", 0.3333, 1.0, 0.234], ["N", 0.1667, 0.1667, 0.234], ["N", 0.3333, 0.5, 0.234], ["N", 0.5, 0.8333, 0.234], ["N", 0.5, 0.3333, 0.234], ["N", 0.6667, 0.6667, 0.234], ["N", 0.8333, 1.0, 0.234], ["N", 0.6667, 0.1667, 0.234], ["N", 0.8333, 0.5, 0.234], ["N", 0.0, 0.8333, 0.234], ["N", 1.0, 0.3333, 0.234], ["H", 0.3333, 1.0, 0.2557], ["H", 0.1667, 0.1667, 0.2557], ["H", 0.3333, 0.5, 0.2557], ["H", 0.5, 0.8333, 0.2557], ["H", 0.6667, 0.6667, 0.2557], ["H", 0.6667, 0.1667, 0.2557], ["H", 0.8333, 0.5, 0.2557], ["H", 0.0, 0.8333, 0.2557], ["H", 1.0, 0.3333, 0.2557], ["O", 0.7269, 0.9144, 0.8668], ["O", 0.1738, 0.3561, 0.963], ["O", 0.8815, 0.151, 0.7753], ["O", 0.1356, 0.6044, 0.9267], ["N", 0.289, 0.9549, 0.678], ["O", 0.004, 0.8148, 0.677], ["O", 0.9855, 0.0908, 0.86], ["Si", 0.9151, 0.8533, 0.6544], ["Si", 0.4377, 0.6729, 0.887], ["O", 0.5209, 0.0945, 0.7094], ["Si", 0.4556, 0.6351, 0.9463], ["O", 0.8295, 0.1738, 0.9602], ["Si", 0.8845, 0.869, 0.9403], ["O", 0.2095, 0.3236, 0.8573], ["O", 0.3426, 0.5288, 0.7679], ["O", 0.1733, 0.3072, 0.6369], ["Si", 0.1875, 0.9815, 0.804], ["O", 0.386, 0.3116, 0.765], ["O", 0.1882, 0.0934, 0.8275], ["Si", 0.1798, 0.3804, 0.8865], ["Si", 0.1159, 0.1812, 0.8393], ["Si", 0.7507, 0.6151, 0.787], ["Si", 0.0392, 0.1585, 0.6513], ["Si", 0.814, 0.1777, 0.747], ["O", 0.8091, 0.8886, 0.672], ["O", 0.591, 0.5624, 0.7778], ["O", 0.6923, 0.3548, 0.8605], ["Si", 0.0156, 0.1395, 0.7188], ["O", 0.0774, 0.4185, 0.7737], ["O", 0.7934, 0.6936, 0.818], ["O", 0.9077, 0.1906, 0.6417], ["O", 0.0278, 0.4122, 0.6767], ["O", 0.1549, 0.6769, 0.683], ["O", 0.5059, 0.7634, 0.7305], ["Si", 0.4503, 0.4773, 0.7589], ["Si", 0.8727, 0.0057, 0.8845], ["Si", 0.5055, 0.4747, 0.9003], ["Si", 0.5998, 0.9383, 0.8566], ["Si", 0.3245, 0.8586, 0.7672], ["O", 0.5099, 0.5844, 0.8761], ["O", 0.6121, 0.0165, 0.9265], ["O", 0.1336, 0.7826, 0.9634], ["O", 0.544, 0.1566, 0.6564], ["N", 0.5013, 0.9293, 0.7712], ["O", 0.0602, 0.8206, 0.8111], ["Si", 0.2106, 0.5449, 0.7587], ["Si", 0.3508, 0.0132, 0.7115], ["N", 0.6769, 0.5242, 0.9031], ["Si", 0.6033, 0.8933, 0.7512], ["N", 0.9301, 0.9154, 0.9055], ["N", 0.868, 0.4886, 0.9097], ["O", 0.3203, 0.1259, 0.6322], ["O", 0.8778, 0.4029, 0.6308], ["Si", 0.7701, 0.5374, 0.9334], ["Si", 0.9834, 0.2886, 0.794], ["Si", 0.8203, 0.8319, 0.7451], ["O", 0.7182, 0.8613, 0.7657], ["O", 0.8568, 0.1085, 0.9067], ["N", 0.5772, 0.6656, 0.9708], ["O", 0.5491, 0.7044, 0.6799], ["O", 0.4676, 0.1366, 0.9117], ["N", 0.4188, 0.4747, 0.931], ["O", 0.2739, 0.5504, 0.8869], ["O", 0.1256, 0.7832, 0.6338], ["Si", 0.5044, 0.0118, 0.8021], ["O", 0.0061, 0.86, 0.8592], ["Si", 0.561, 0.6722, 0.7127], ["O", 0.6263, 0.9762, 0.6761], ["O", 0.334, 0.6548, 0.9615], ["O", 0.2144, 0.0517, 0.8891], ["Si", 0.3024, 0.478, 0.6461], ["O", 0.4432, 0.4869, 0.6346], ["Si", 0.3835, 0.0415, 0.6482], ["O", 0.478, 0.0704, 0.9651], ["Si", 0.4743, 0.0252, 0.9328], ["Si", 0.7795, 0.4939, 0.8793], ["Si", 0.6164, 0.1147, 0.6817], ["O", 0.2327, 0.6912, 0.7712], ["O", 0.2523, 0.5709, 0.6286], ["O", 0.3414, 0.8737, 0.9252], ["O", 0.3109, 0.1246, 0.7241], ["O", 0.5584, 0.9327, 0.8236], ["O", 0.1775, 0.2822, 0.912], ["Si", 0.0146, 0.4886, 0.9085], ["Si", 0.2687, 0.3231, 0.942], ["O", 0.1712, 0.047, 0.7738], ["Si", 0.6518, 0.8532, 0.6642], ["O", 0.3079, 0.2151, 0.9572], ["O", 0.9347, 0.2276, 0.7231], ["O", 0.0274, 0.379, 0.8892], ["O", 0.7703, 0.2518, 0.681], ["Si", 0.5992, 0.1989, 0.8481], ["O", 0.0071, 0.9626, 0.9621], ["N", 0.0119, 0.0103, 0.6358], ["O", 0.6241, 0.8412, 0.6311], ["O", 0.7624, 0.4743, 0.7904], ["O", 0.8822, 0.335, 0.81], ["O", 0.5, 0.7332, 0.918], ["O", 0.2893, 0.8894, 0.7354], ["O", 0.7115, 0.4307, 0.9595], ["O", 0.7247, 0.733, 0.7196], ["Si", 0.7468, 0.3207, 0.7924], ["O", 0.4068, 0.9323, 0.6291], ["O", 0.644, 0.0982, 0.865], ["O", 0.4807, 0.5134, 0.725], ["O", 0.6978, 0.034, 0.733], ["O", 0.1546, 0.2238, 0.7378], ["O", 0.4587, 0.8055, 0.869], ["O", 0.8929, 0.6022, 0.856], ["Si", 0.3803, 0.1574, 0.8868], ["O", 0.7517, 0.2743, 0.7592], ["Si", 0.9377, 0.7409, 0.8355], ["Si", 0.0663, 0.907, 0.8908], ["Si", 0.2561, 0.1726, 0.7511], ["O", 0.285, 0.5081, 0.679], ["O", 0.4192, 0.3179, 0.8877], ["N", 0.327, 0.9567, 0.7972], ["Si", 0.1406, 0.8018, 0.6678], ["Si", 0.8934, 0.3218, 0.6579], ["O", 0.8398, 0.7004, 0.9463], ["O", 0.0901, 0.7942, 0.9079], ["O", 0.0553, 0.1557, 0.6851], ["O", 0.7637, 0.9126, 0.9463], ["O", 0.829, 0.7237, 0.633], ["O", 0.9398, 0.9783, 0.7308], ["O", 0.8588, 0.7317, 0.7641], ["Si", 0.1642, 0.5399, 0.6912], ["Si", 0.1808, 0.7703, 0.9325], ["N", 0.6057, 0.1897, 0.8111], ["Si", 0.7675, 0.0576, 0.9359], ["O", 0.0703, 0.2394, 0.8126], ["O", 0.4352, 0.1355, 0.8561], ["O", 0.1788, 0.5357, 0.7251]]}, "definitions": "The barrier for holes is the channel's valence edge less the insulator's, and that for electrons is the insulator's conduction edge less the channel's. By our own rule, the glass's valence edge passes over one filled level for every 20 anions, which in oxides usually puts it 0.2 to 0.7 eV under the highest, and with nitrogen can put it further. Its conduction edge passes over up to as many empty levels that are spread over fewer than ten atoms.", "run_times": ["r²SCAN and HSE06 on the channel's crystal (4 atoms): 11 s on 16 vCPUs (Intel Xeon).", "melt, quench and vibrations of the glass with PET-MAD, 6 runs (119 atoms): 1,652 to 2,579 s each on 4 vCPUs (AMD EPYC).", "r²SCAN relaxation of the glass in the DFT code, 6 runs (119 atoms): 101 to 241 s each on 16 vCPUs (AMD EPYC, Intel Xeon).", "levels of the glass in the DFT code, once with HSE06 and twice with dielectric-dependent PBE0, 6 runs (119 atoms): 208 to 285 s each on 16 vCPUs (AMD EPYC).", "melt and quench of the insulator on the channel with PET-MAD, 10 runs (301 atoms): 789 to 1,526 s each on 16 vCPUs (AMD EPYC, Intel Xeon).", "r²SCAN relaxation of the stack in the DFT code, 10 runs (391 atoms): 359 to 948 s each on 16 vCPUs (AMD EPYC, Intel Xeon)."]}